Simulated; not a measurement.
{"kind": "a ferroelectric domain wall's energy and its barrier to moving", "material": "SiC", "phase": "wurtzite (P6₃mc), whose non-polar parent has flat hexagonal layers. That phase is assumed, and needn't be the stable one, nor switch in practice", "condition": "on its own relaxed lattice", "wall": "180° wall on (10-10), the zigzag inversion boundary IDB*", "method": "Plane-wave PAW DFT at 0 K, with no applied field and no zero-point energy, in our DFT code, whose builds are named with the runs below. The main method is r²SCAN+rVV10, on whose forces the structures were relaxed. The periodic cell has 36 sites and two walls, and is 24 Å long. Its first two vectors are the single domain's, and its third was free. The two domains were joined at a plane and relaxed, from 3 starts. The learned potential PET-MAD then relaxed 15 shaken or shifted copies of one wall, and found no other low form that passed our tests. The step is a climbing elastic band of 7 images, on which one wall moves by 2.66 Å to its next like place, everywhere at once. PET-MAD relaxed 4 starting paths, and DFT 2 of them, with steps that the potential proposed. All that was done again in r²SCAN and PBEsol, each from its own relaxed crystal. The values in LDA and HSE06 are single points on the main method's structures, stretched to each one's own lattice, which tend to agree better than separate relaxations would. Our DFT code's energies are on a 4×6×1 k-mesh through Γ, where the relaxations had it shifted, at a cutoff of 390 eV. Its search for lower electronic states was on for each of those points, which were closed shells, without spin. A real wall moves far more easily, by small nuclei and with the help of heat.", "numerical_checks": "In a few early wurtzites and PbTiO₃, VASP's wall energies and barriers on the same structures lay within 3% of these. In 19 walls a search three times as wide changed no energy by over 0.1%, and lowered no barrier by over 3.4 mJ/m² (7%). In short cells of 17 wurtzites and PbTiO₃ the RPA's wall energies lay 3 to 14% over r²SCAN's, and its barriers within 9%. In AgI, CuI and CuBr its energies were 25 to 290% higher, and its barriers up to 41%. In nine fluorites its energies lay within 3%, but for the Pbca wall's, which were about 10 mJ/m² (35 to 71%) lower, and its barriers were up to 54% higher. In longer cells GaN's values moved by under 1%, and the energy and barrier of PbTiO₃'s 90° wall by 1.5 and 11%.", "series": ["Domain walls in SiC, on its own relaxed lattice, changing the wall", "The 180° wall on (10-10), the zigzag inversion boundary IDB*, in bulk SiC that is strained across its polar axis, changing the biaxial strain", "The 180° wall on (10-10), the zigzag inversion boundary IDB*, in crystals of the wurtzite family on their own lattices, changing the crystal"], "lab_check": "No measured barrier or binding energy was found, nor any directly measured wall energy, so those are unchecked. The main method met five of six marks on walls' structure and gap, which were set beforehand. At GaN's (10-10) wall one domain's Ga layers lie 7.5 pm along c from the other's N layers, against a measured 8 ± 1 (7% less), and the wall expands by 4.7 pm, against 0 ± 4, which is the miss (1.7% of the planes' spacing; Labat et al., doi:10.1021/acsnano.5b03857). That plane is lower than (11-20), as is seen. The gap there is unchanged within 0.4%, where luminescence suggests a fall of 0.55% (arXiv:1607.04036). That met its mark only barely, so small changes of a gap shouldn't be trusted. In GaN with 31% Sc, the steps between facing columns are 2% larger for the metals, and 15% smaller for N, than those imaged in a film that its authors modelled at that share (arXiv:2312.08645).", "wall_energy_mJ_per_m2": {"r²SCAN+rVV10": 481.1, "r²SCAN": 465.0, "PBEsol": 476.9, "LDA": 495.3, "HSE06": 484.0}, "barrier_to_one_step_mJ_per_m2": {"r²SCAN+rVV10": 998.7, "r²SCAN": 999.6, "PBEsol": 929.0, "LDA": 957.4, "HSE06": 1018.5}, "agreement": "The methods agree on the sign of the wall's energy, and span 6% of the largest value. The methods agree on the sign of the barrier, and span 9% of the largest value.", "frame": "The wall lies in the xy plane, with the domain A above it and B below, and a step moves it upwards, so that B grows. From the non-polar parent, A's cations are shifted against its anions towards +x, and B's towards −x, and at a 90° wall both towards +z as well. A row is a line of atoms along x.", "in_r²SCAN+rVV10": {"single_domain": {"lattice_Å": {"a": 3.072, "c": 5.044}, "change_of_polarisation_as_the_wall_passes_by_Berry_phases_µC_per_cm2": 382.8}, "expansion_across_the_wall_pm": 3, "offset_of_A's_cation_lattice_from_B's_along_x_and_y_pm": [75, 0], "rows_across_the_wall": {"columns": "element, height above the wall (Å), shift along x (Å) from the middle of its three anions in the basal plane and the two along c", "rows": ["Si -4.4 -0.625", "Si -3.5 -0.631", "Si -1.8 -0.634", "Si -0.9 -0.527", "Si 0.9 0.527", "Si 1.8 0.633", "Si 3.5 0.631", "Si 4.4 0.625", "Si 6.2 0.627"]}, "bonds_and_charges": {"about": "An ion's neighbours are the counter-ions within 1.27 times the mean of its three shortest bonds.", "in_a_domain": {"Si": {"ions_by_number_of_neighbours": {"4": 2}, "shortest_mean_longest_bond_Å": [1.881, 1.885, 1.895], "least_and_most_Bader_charge": [2.9, 2.9]}, "C": {"least_and_most_Bader_charge": [-2.9, -2.9]}}, "within_2.9_Å_of_the_wall": {"Si": {"ions_by_number_of_neighbours": {"4": 4}, "shortest_mean_longest_bond_Å": [1.862, 1.876, 1.901], "least_and_most_Bader_charge": [2.9, 2.92]}, "C": {"least_and_most_Bader_charge": [-2.92, -2.91]}}, "the_same_at_the_top_of_the_step": {"Si": {"ions_by_number_of_neighbours": {"3": 1, "4": 4}, "shortest_mean_longest_bond_Å": [1.824, 1.866, 1.935], "least_and_most_Bader_charge": [2.78, 2.94]}, "C": {"least_and_most_Bader_charge": [-2.96, -2.79]}}}, "step": {"wall's_area_in_the_cell_Å2": 15.5, "images'_energies_meV": [0, 275, 803, 971, 705, 826, 971, 424, 0], "share_of_the_step's_dipole_by_formal_charges": [0.0, 0.09, 0.2, 0.3, 0.46, 0.59, 0.7, 0.88, 1.0], "furthest_move": "Si, by 0.74 Å", "order": "The cell's 2 moving rows go one after another.", "field_that_would_tilt_every_image_below_the_start_to_first_order_MV_per_cm": 40.0}}, "in_r²SCAN": {"lattice_Å": {"a": 3.075, "c": 5.049}, "change_of_polarisation_as_the_wall_passes_by_Berry_phases_µC_per_cm2": 381.9}, "in_PBEsol": {"lattice_Å": {"a": 3.076, "c": 5.048}, "change_of_polarisation_as_the_wall_passes_by_Berry_phases_µC_per_cm2": 381.6}, "beyond_DFT": {"about": "Single points in a shorter cell, of 20 atoms, on the main method's structures and lattice. The RPA is on r²SCAN's orbitals, at 570 eV with a screening cutoff of 400 eV, and its convergence wasn't tested. Our DFT code warned of large_rpa_mesh_correction.", "wall_energy_and_barrier_mJ_per_m2": {"RPA": [498, 1050], "r²SCAN": [466, 1009]}}, "band_edges": {"about": "On the k-mesh, with the potentials lined up in the middles of the domains.", "r²SCAN+rVV10": {"gap_of_a_single_domain_eV": 2.676, "gap_of_the_cell_with_walls_eV": 2.715, "shifts_of_its_valence_and_conduction_edges_eV": [0.01, 0.05]}, "HSE06": {"gap_of_a_single_domain_eV": 3.223, "gap_of_the_cell_with_walls_eV": 3.265, "shifts_of_its_valence_and_conduction_edges_eV": [0.01, 0.05]}}, "structure_in_r²SCAN+rVV10": {"about": "The atoms within 5.5 Å of the plane where the domains were joined, in Å.", "cell": [[5.044, 0.0, 0.0], [0.0, 3.072, 0.0], [0.0, 1.536, 24.005]], "atoms": ["Si -0.297 1.537 -4.441", "C 2.851 1.537 -4.445", "Si 2.222 0.000 -3.562", "C 0.328 0.000 -3.555", "Si -0.302 0.001 -1.775", "C 2.862 0.001 -1.786", "Si 2.227 1.537 -0.935", "C 0.326 1.537 -0.930", "Si 0.446 1.537 0.945", "C 2.346 1.537 0.941", "Si 2.974 3.073 1.786", "C -0.190 3.073 1.796", "Si 0.450 3.073 3.572", "C 2.344 3.073 3.565", "Si 2.969 1.537 4.452", "C -0.179 1.537 4.455"]}, "run_times": ["r²SCAN+rVV10 relaxation of the unit cell in our DFT code, with starts or steps proposed by the learned potential PET-MAD, and its Berry phases (4 atoms): 21 s on 8 vCPUs (AMD EPYC).", "r²SCAN+rVV10 relaxations and elastic bands of a clean wall in our DFT code, with starts or steps proposed by the learned potential PET-MAD, 2 runs (20 to 36 atoms): 157 to 306 s each on 16 vCPUs (AMD EPYC).", "r²SCAN+rVV10 single points in our DFT code, with a search for lower electronic states (36 atoms): 13 s on 16 vCPUs (AMD EPYC).", "LDA relaxation of the unit cell in our DFT code, with starts or steps proposed by the learned potential PET-MAD, and its Berry phases (4 atoms): 16 s on 8 vCPUs (AMD EPYC).", "LDA single points in our DFT code, with a search for lower electronic states (36 atoms): 8 s on 16 vCPUs (AMD EPYC).", "HSE06 relaxation of the unit cell in our DFT code, with starts or steps proposed by the learned potential PET-MAD (4 atoms): 16 s on 8 vCPUs (AMD EPYC).", "HSE06 single points in our DFT code, with a search for lower electronic states (36 atoms): 17 s on one H200.", "r²SCAN relaxation of the unit cell in our DFT code, with starts or steps proposed by the learned potential PET-MAD, and its Berry phases (4 atoms): 21 s on 8 vCPUs (AMD EPYC).", "r²SCAN relaxations and elastic bands of a clean wall in our DFT code, with starts or steps proposed by the learned potential PET-MAD (36 atoms): 252 s on 16 vCPUs (AMD EPYC).", "r²SCAN single points in our DFT code, with a search for lower electronic states (36 atoms): 9 s on 16 vCPUs (AMD EPYC).", "PBEsol relaxation of the unit cell in our DFT code, with starts or steps proposed by the learned potential PET-MAD, and its Berry phases (4 atoms): 19 s on 8 vCPUs (AMD EPYC).", "PBEsol relaxations and elastic bands of a clean wall in our DFT code, with starts or steps proposed by the learned potential PET-MAD (36 atoms): 212 s on 16 vCPUs (AMD EPYC).", "PBEsol single points in our DFT code, with a search for lower electronic states (36 atoms): 9 s on 16 vCPUs (AMD EPYC).", "single point with r²SCAN, then the RPA, in our DFT code, 3 runs (20 atoms): 15 to 16 s each on one H200."]}